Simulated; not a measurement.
{"formula": "AgCuHgGeS4", "space_group": "I-4", "property": "Seebeck coefficient against doping and temperature", "of": {"carriers": "electrons"}, "method": {"name": "Boltzmann equation at a constant relaxation time, on r²SCAN's bands with spin–orbit coupling", "program": "The DFT code and BoltzTraP2 26.3.1", "known_error": "In our tests on 18 doped crystals with gaps under 1 eV in r²SCAN, it missed 76 measured coefficients by 24 μV/K in the median, and nine in ten by under 100."}, "notes": ["BoltzTraP2 interpolated the bands from 257 k-points that symmetry leaves distinct, and misses further points near the edges by about 2 meV.", "The undoped values hang on the gap, and the coefficient above all on the assumption that electrons and holes have the same relaxation time. At 300 K they hold only for a perfect crystal, since a real one's defects can outnumber so few carriers.", "Each mass is that of one parabolic band with as many electrons and the same conductivity or Seebeck coefficient. Those are of the electrons alone, and count the undoped crystal's own among them.", "The values without an axis are for grains of all orientations side by side.", "While one sign of carrier conducts, the coefficient depends on how the relaxation time changes with energy, and not on its length. The second set of values has scattering in proportion to the density of states, which in doped crystals missed measurements by more, nearly always falling short, and sometimes had the wrong sign.", "Doping only moves the Fermi level in the static crystal's bands, which is crude at 10²¹ per cm³. Phonon drag and polarons are left out, and whether the crystal can be so doped or so heated isn't calculated.", "The remaining notes are on the crystal's structure and ground state.", "r²SCAN puts Cu's and Ag's filled d levels too high, so such a compound's gap is typically 0.6 to 1.1 eV too narrow, and can close."], "caution": "Some of these results are doubtful; see the notes after them.", "structure": {"cell": {"a": 5.632, "c": 10.804}, "sites": [["Ag", "2a", 0, 0, 0], ["Cu", "2b", 0, 0, 0.5], ["Hg", "2c", 0, 0.5, 0.25], ["Ge", "2d", 0, 0.5, 0.75], ["S", "8g", 0.2051, 0.2579, 0.6237]], "relaxed_in": "r²SCAN", "starting_structure": "a calculated one from the Open Quantum Materials Database"}, "values": {"net_doping_per_cm3": [1e+18, 1e+19, 1e+20, 1e+21], "seebeck_coefficient_microvolt_per_K": {"300 K": [-191, -70, -27, null], "600 K": [-184, -132, -61, null], "900 K": [-122, -143, -98, null]}, "seebeck_coefficient_with_scattering_by_density_of_states_microvolt_per_K": {"300 K": [-127, -22, 1, null], "600 K": [-158, -59, 4, null], "900 K": [-113, -82, -2, null]}, "seebeck_coefficient_by_axis_microvolt_per_K": {"a": {"300 K": [-191, -70, -28, null], "600 K": [-188, -132, -63, null], "900 K": [-127, -146, -102, null]}, "c": {"300 K": [-192, -70, -26, null], "600 K": [-176, -131, -57, null], "900 K": [-110, -136, -89, null]}}, "conductivity_over_relaxation_time_1e18_per_ohm_m_s": {"300 K": [0.26, 1.9, 10, null], "600 K": [0.44, 1.7, 10, null], "900 K": [1.4, 2.1, 9.7, null]}, "conductivity_over_relaxation_time_by_axis_1e18_per_ohm_m_s": {"a": {"300 K": [0.28, 2.0, 11, null], "600 K": [0.46, 1.8, 11, null], "900 K": [1.5, 2.2, 10, null]}, "c": {"300 K": [0.23, 1.7, 8.9, null], "600 K": [0.4, 1.6, 8.7, null], "900 K": [1.3, 1.8, 8.3, null]}}, "undoped_seebeck_coefficient_microvolt_per_K": {"300 K": -348, "600 K": -164, "900 K": -116}, "undoped_seebeck_coefficient_with_scattering_by_density_of_states_microvolt_per_K": {"300 K": -397, "600 K": -181, "900 K": -116}, "undoped_seebeck_coefficient_by_axis_microvolt_per_K": {"a": {"300 K": -354, "600 K": -170, "900 K": -121}, "c": {"300 K": -335, "600 K": -150, "900 K": -103}}, "undoped_conductivity_over_relaxation_time_1e18_per_ohm_m_s": {"300 K": 0.01, "600 K": 0.35, "900 K": 1.4}, "undoped_conductivity_over_relaxation_time_by_axis_1e18_per_ohm_m_s": {"a": {"300 K": 0.011, "600 K": 0.36, "900 K": 1.4}, "c": {"300 K": 0.0091, "600 K": 0.32, "900 K": 1.2}}, "undoped_carriers_of_each_sign_per_cm3": {"300 K": 3.3e+16, "600 K": 1.5e+18, "900 K": 7.7e+18}, "fermi_level_above_the_conduction_band_bottom_eV": {"300 K": [0.02, 0.15, 0.45, null], "600 K": [0.01, 0.13, 0.43, null], "900 K": [0.06, 0.11, 0.4, null]}, "conductivity_mass_in_electron_masses": {"300 K": [0.11, 0.15, 0.28, null], "600 K": [0.14, 0.16, 0.28, null], "900 K": [0.18, 0.19, 0.29, null]}, "seebeck_mass_in_electron_masses": {"300 K": [0.089, 0.11, 0.2, null], "600 K": [0.11, 0.12, 0.22, null], "900 K": [0.14, 0.14, 0.25, null]}, "highest_power_factor_over_relaxation_time_1e10_W_per_m_K2_s": {"300 K": 1.0, "600 K": 4.8, "900 K": 13}, "doping_at_that_power_factor_per_cm3": {"300 K": 3e+18, "600 K": 1e+20, "900 K": 2e+20}, "seebeck_coefficient_at_that_power_factor_microvolt_per_K": {"300 K": -127, "600 K": -61, "900 K": -94}, "with_a_coefficient_of_at_least_100_microvolt_per_K": {"highest_power_factor_over_relaxation_time_1e10_W_per_m_K2_s": {"600 K": 3.1, "900 K": 8.7}, "doping_at_that_power_factor_per_cm3": {"600 K": 2e+19, "900 K": 9e+19}, "seebeck_coefficient_at_that_power_factor_microvolt_per_K": {"600 K": -104, "900 K": -100}}, "gap_of_these_bands_eV": 0.25}, "ground_state": {"method": "r²SCAN", "program": "dft", "energy_above_hull_meV_per_atom": 6, "magnetic_order": "none"}, "notes_on_the_results": {"notes": ["The undoped crystal's own electrons and holes change the coefficient by 10 μV/K or more up to 10¹⁸ per cm³ at 600 K and up to 10¹⁹ at 900 K, and the second set's often at heavier doping and lower temperature too. Those values hang on the gap, and on giving electrons and holes the same relaxation time. r²SCAN usually makes a gap too narrow. HSE06 gives these bands a gap of 1.03 eV.", "The bands have a gap of 0.25 eV, against a gap of 0.28 eV without spin–orbit coupling.", "Within 0.3 eV of their bottom, the conduction bands have minima at Γ (one valley).", "A null Seebeck coefficient at one doping is where the Fermi level would lie over 0.5 eV beyond the gap, which wasn't calculated.", "The highest power factor is sought among the dopings of 10¹⁷ to 10²¹ per cm³ that give the coefficient the carriers' own sign, and leave the Fermi level within 0.5 eV of the gap. At 600 and 900 K it is still rising at one of those limits. At 600 and 900 K its coefficient is under 100 μV/K in size, so the carriers' own conduction of heat would leave a poor thermoelectric."]}, "run_times": {"this_property": ["r²SCAN+SOC single point with band energies, 2 runs (8 atoms, 5×5×5 k-mesh): 23 s (bands at 21 k-points) and 31 s (bands at 39 k-points) on 4 vCPUs (AMD EPYC 9R45).", "r²SCAN+SOC single point with band energies (8 atoms, 5×5×5 k-mesh, bands at 123 k-points): 23 s on 16 vCPUs (AMD EPYC).", "r²SCAN+SOC single point with band energies (8 atoms, 5×5×5 k-mesh, bands at 102 k-points): 4 s on one H100 GPU.", "BoltzTraP2, band interpolation and Boltzmann transport (8 atoms, 10 bands, 257 irreducible k-points): 12 s on 4 vCPUs (AMD EPYC).", "BoltzTraP2, band interpolation and search for valleys (8 atoms, 10 bands, 257 irreducible k-points): 10 s on 4 vCPUs (AMD EPYC).", "Together these used 11 vCPU-minutes and 4 s of an H100."]}}